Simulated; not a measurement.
{"film": "amorphous In–Ga–Zn oxide (In:Ga:Zn = 1:3:2)", "defect": "two H in an oxygen vacancy", "method": "Plane-wave PAW DFT in VASP 6.6.1, with the potentials In_d, Ga_d_GW, Zn, O and H, at 450 eV, in a periodic amorphous cell of about 72 metal atoms, made self-consistent at the one k-point (¼, ¼, ¼). Each run begins with a rough one in PBEsol, which in a charged cell gives a BRMIX warning, as it starts from neutral atoms. Every run is a single point at a structure that r²SCAN relaxed in our DFT code, in a cell that a learned potential had quenched. A defect's structure is a minimum from a search about one site. It needn't be the lowest there, nor its charge the stable one. The cell has one defect for about 100 O, and a uniform background cancels any charge. Its O are matched to the perfect film's by the least movement, which also names any vacant site, and a distance from the defect is from the nearest of that site and its H. r²SCAN and LAK are meta-GGAs, and HSE06 is a screened hybrid. A quadrupole coupling, as NMR sees it, is C_Q = eQV_zz/h, where V_zz is the largest principal value in size of the electric field gradient at the nucleus, with the atoms at rest and no spin. η is that tensor's asymmetry, from 0 to 1, and near 1 the sign of C_Q means little. Q is 2.85783 for ²H, −25.58 for ¹⁷O, 772 for ¹¹⁵In, 107 for ⁷¹Ga and 122 for ⁶⁷Zn, in mb (Pyykkö, Mol. Phys. 116, 1328, 2018), the last good to 8%. The cores are frozen, so their polarisation is left out. The atoms described are any H, any hydroxyl's O, the nearest metal to any H on metal and, where electrons are trapped, the nearby metal or pair of metals whose spheres gain most s electrons in r²SCAN. Beside an H, those must also match the metals that hold the electrons in our DFT code. If that leaves no O or no metal, the most changed one is added, which is that within 4 Å whose 1s level the defect moves most, up or down. In, Ga and Zn count as bonded to O within 2.65, 2.35 and 2.5 Å, and to H within 2.45, 2.2 and 2.25, and H to O within 1.3.", "film's_making": "The film is modelled by 8 cubic, periodic and stoichiometric cells of 168 atoms, with no surface and no hydrogen of their own. A learned potential cooled each from a melt, at 10 K/ps from 1,900 to 700 K, at no pressure. r²SCAN relaxed the cells to zero pressure, though a cube keeps a shear stress of about 1 GPa, and aged them: it put a vacancy (neutral, and +2) or a proton at each O, or a hydride beside each metal atom, relaxed, undid that and relaxed again, and kept any form that was over 0.04 eV lower with no O–O or metal–metal bond. A wider search can still find lower ones. A sputtered or ALD film isn't made so, and its structure may differ.", "known_errors": "Against PySCF's r²SCAN with all electrons in 11 small molecules, the gradients at In, Ga and Zn were on average 10 to 12% too small with the usual potentials, and 2 to 4% with semicore ones, which free the next s and p shells. With either they were about 4% too small at O, and 3% too large at H. In four cells of amorphous InGaZnO₄, semicore potentials raised In's by 10%, Ga's by 9% and Zn's by 4%. No value here is corrected for that. In five defects' cells with the usual potentials, a cutoff of 600 eV or four k-points moved an element's in r²SCAN by under 1% on average. No larger cell was tried, and no second code has repeated a film.", "lab_check": "Against seven measured couplings of Zn, Ga and O in crystalline oxides and hydroxides, r²SCAN's median miss was 20%, which misses our bar of 15%, LAK's 20% and HSE06's 18%. r²SCAN's were 20 to 26% too small at three Ga, 43% at the one Zn, and up to 17% too large at three O. With semicore potentials, which we tried afterwards, its median miss was 18%. We found none at In or H, or in a film.", "series": "Quadrupole couplings: pairs of H in oxygen vacancies in amorphous In–Ga–Zn oxide (In:Ga:Zn = 1:3:2)", "cell": {"name": "cell 6, site 122", "atoms_with_no_defect": "In12 Ga36 Zn24 O96", "side_Å": 12.77, "film's_density_g/cm³": 5.48}, "charge": "0", "hydrogen_is": "two H on metals", "metals_about_the_vacant_site_in_the_perfect_film": "Ga2Zn2", "atoms_within_4_Å_of_the_defect_or_described_below,_by_their_numbers_in_this_cell,_xyz_in_Å": "the vacant site: 0.12 0.66 -0.54; H 167: 0.00 0.00 0.00; H 168: 0.32 1.71 -1.04; Ga 34: 1.79 1.76 -0.47; Ga 21: 0.06 -1.46 -0.72; Zn 50: -1.41 0.67 0.56; Zn 60: -0.93 1.57 -2.50; O 84: -0.41 -0.44 -2.45; O 135: 0.36 -1.96 1.27; O 108: 2.28 3.10 -1.76; O 94: -1.82 3.12 -1.60; O 115: 2.77 0.22 -0.10; O 81: -0.96 2.28 1.43; O 83: -1.92 -0.54 2.02; O 142: 0.36 1.98 -3.90; O 112: 2.03 2.94 0.98; O 120: -1.54 -2.36 -0.82; O 160: -2.83 0.53 -0.66; Ga 13: -1.60 3.54 0.28; Ga 42: 1.42 3.38 -3.39; O 137: 1.64 -2.41 -1.05; Ga 44: -0.30 -1.14 2.87; O 88: 0.71 0.41 3.15; Zn 69: -2.74 -1.81 0.68; Zn 66: -2.49 -0.59 -2.23; In 5: 2.49 -2.03 0.97; O 105: -0.50 4.89 -0.20; Zn 54: 0.59 2.28 2.51; Zn 48: 2.50 4.52 -0.33; Ga 24: 0.69 -0.67 -3.90; Zn 61: -1.08 4.97 -2.09; O 106: 0.43 4.91 -3.28; O 163: -2.70 1.16 -3.48", "nuclei": [{"nucleus": "²H of atom 167", "is": "an H on metal", "neighbours_(and_how_many_O_each_metal_has)": "Ga at 1.63 Å (4 O), Zn at 1.66 Å (3 O); nearest O at 2.37 and 2.52 Å; H at 2.03 Å", "C_Q_MHz": {"r²SCAN": 0.074, "LAK": 0.076, "HSE06": 0.077}, "η": {"r²SCAN": 0.47, "LAK": 0.47, "HSE06": 0.48}}, {"nucleus": "²H of atom 168", "is": "an H on metal", "neighbours_(and_how_many_O_each_metal_has)": "Ga at 1.57 Å (3 O), Zn at 1.93 Å (4 O); nearest O at 2.50 and 2.62 Å; H at 2.03 Å", "C_Q_MHz": {"r²SCAN": 0.087, "LAK": 0.09, "HSE06": 0.089}, "η": {"r²SCAN": 0.09, "LAK": 0.1, "HSE06": 0.1}}, {"nucleus": "¹⁷O of atom 137", "is": "the most changed O within 4 Å", "neighbours_(and_how_many_O_each_metal_has)": "Ga at 1.88 Å (4 O), Zn at 1.97 Å (4 O), In at 2.22 Å (6 O), Ga at 2.26 Å (5 O)", "from_the_defect_Å": 3.1, "in_the_perfect_film": "Ga at 1.88 Å (5 O), Zn at 1.93 Å (4 O), In at 2.21 Å (6 O)", "moved_from_there_Å": 0.14, "in_the_perfect_film_in_r²SCAN": {"C_Q_MHz": -3.63, "η": 0.42}, "C_Q_MHz": {"r²SCAN": -3.32, "LAK": -3.14, "HSE06": -3.42}, "η": {"r²SCAN": 0.68, "LAK": 0.73, "HSE06": 0.6}}, {"nucleus": "⁷¹Ga of atom 21", "is": "the nearest metal to an H on metal", "neighbours": "O at 1.84, 1.88, 2.05 and 2.08 Å; H at 1.63 Å; nearest metal Zn at 2.89 Å", "from_the_defect_Å": 1.63, "in_the_perfect_film": "O at 1.87, 1.88, 1.99, 2.01 and 2.01 Å; nearest metal In at 3.05 Å", "moved_from_there_Å": 0.2, "in_the_perfect_film_in_r²SCAN": {"C_Q_MHz": 9.2, "η": 0.8}, "C_Q_MHz": {"r²SCAN": 16.6, "LAK": 17.0, "HSE06": 17.2}, "η": {"r²SCAN": 0.11, "LAK": 0.1, "HSE06": 0.1}}, {"nucleus": "⁷¹Ga of atom 34", "is": "the nearest metal to an H on metal", "neighbours": "O at 1.86, 1.88 and 1.92 Å; H at 1.57 Å; nearest metal Zn at 2.85 Å", "from_the_defect_Å": 1.57, "in_the_perfect_film": "O at 1.84, 1.85, 1.87 and 1.87 Å; nearest metal Zn at 2.91 Å", "moved_from_there_Å": 0.35, "in_the_perfect_film_in_r²SCAN": {"C_Q_MHz": 19.0, "η": 0.29}, "C_Q_MHz": {"r²SCAN": 22.6, "LAK": 22.6, "HSE06": 23.2}, "η": {"r²SCAN": 0.87, "LAK": 0.86, "HSE06": 0.84}}], "other_atoms_within_4_Å": {"columns": "the atom (and its neighbours), its distance from the defect in Å, C_Q in MHz in the perfect film in r²SCAN, the same here in r²SCAN, LAK and HSE06, and η here in r²SCAN", "rows": ["Zn 50 (3 O and 1 H, was 4 O) 1.66 22.0 -17.3 -17.3 -18.3 0.49", "Zn 60 (4 O and 1 H, was 5 O) 1.93 15.6 -12.9 -13.3 -13.4 0.69", "O 84 (Ga2Zn2) 2.26 4.08 3.58 3.38 3.73 0.81", "O 135 (InGa2Zn) 2.37 -2.49 3.43 3.27 3.51 0.37", "O 108 (InGa2Zn, was Ga2Zn) 2.50 4.54 -3.06 -2.92 -3.18 0.72", "O 94 (InGaZn2) 2.62 -2.82 -2.75 -2.72 -2.81 0.40", "O 115 (InGa2) 2.72 5.14 5.46 5.10 5.73 0.58", "O 81 (GaZn2) 2.77 -3.47 4.16 3.93 4.27 0.79", "O 83 (Ga2Zn2) 2.84 1.88 -2.29 2.20 -2.37 0.96", "O 142 (Ga2Zn) 2.87 4.68 4.57 4.24 4.76 0.46", "O 112 (GaZn3) 2.92 2.61 3.41 3.26 3.53 0.41", "O 120 (InGaZn2) 2.93 4.30 4.11 3.96 4.24 0.21", "O 160 (GaZn2, was GaZn3) 2.96 3.46 3.85 3.68 3.92 0.53", "Ga 13 (4 O) 2.96 -20.2 -18.7 -18.6 -19.4 0.81", "Ga 42 (4 O) 3.08 6.9 14.4 14.3 14.9 0.30", "Ga 44 (5 O) 3.10 -16.4 15.8 15.9 16.4 0.92", "O 88 (InGaZn) 3.26 6.60 6.65 6.21 6.88 0.37", "Zn 69 (4 O, was 5 O) 3.35 -9.0 -7.1 -7.2 -7.2 0.90", "Zn 66 (5 O, was 4 O) 3.35 -22.1 -23.6 -23.9 -24.6 0.48", "In 5 (6 O) 3.35 177 222 221 235 0.56", "O 105 (Ga2Zn) 3.38 3.91 3.93 3.61 4.13 0.77", "Zn 54 (4 O) 3.44 22.6 27.2 27.9 27.9 0.72", "Zn 48 (4 O) 3.62 23.7 24.5 25.0 25.0 0.85", "Ga 24 (4 O) 3.66 -17.6 -17.0 -17.1 -17.7 0.42", "Zn 61 (4 O) 3.70 24.7 23.3 23.7 23.6 0.53", "O 106 (Ga2Zn) 3.90 5.37 5.39 5.00 5.58 0.51", "O 163 (InGaZn2) 3.92 4.34 4.14 3.90 4.29 0.55"]}, "run_times": ["r²SCAN ground state, with core levels and field gradients, in VASP, 2 runs (168 to 169 atoms): 547 to 1,169 s each on 16 vCPUs (AMD EPYC).", "LAK ground state, with core levels and field gradients, in VASP (169 atoms): 826 s on 16 vCPUs (AMD EPYC).", "HSE06 ground state, with core levels and field gradients, in VASP (169 atoms): 4,296 s on 16 vCPUs (AMD EPYC)."]}